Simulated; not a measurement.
{"formula": "SrAlO(BO3)", "space_group": "Pccn", "property": "spin–orbit splittings at the band edges", "method": {"name": "r²SCAN with spin–orbit coupling", "program": "dft", "known_error": "In our tests on 11 semiconductors with no atom heavier than tellurium, r²SCAN's split-off energies were typically 5% under the measured ones (in Carrier and Wei, arXiv:cond-mat/0403409), while its gaps are usually too narrow, and its spin splittings have had only one test against measurement (Sakano et al., arXiv:1205.3005)."}, "notes": ["The bands, and so the gap, were made self-consistent with spin–orbit coupling, with no atom moved.", "The crystal has an inversion, which with time reversal keeps every level twofold, so no band's spins are split.", "Coordinates of k are in the reciprocal axes of the conventional cell.", "The remaining notes are on the crystal's structure and ground state.", "The gap in r²SCAN is typically 20 to 30% too narrow, by our tests."], "caution": "The crystal's structure or ground state is in some doubt; see the notes after the results.", "structure": {"cell": {"a": 8.894, "b": 14.256, "c": 5.799}, "sites": [["Sr", "8e", 0.081, 0.1508, 0.2102], ["Al", "8e", 0.2091, 0.5712, 0.6282], ["B", "8e", 0.0977, 0.0873, 0.7136], ["O", "8e", 0.0262, 0.5384, 0.7188], ["O", "8e", 0.1164, 0.1801, 0.7629], ["O", "8e", 0.1965, 0.6244, 0.3571], ["O", "8e", 0.2093, 0.0429, 0.5856]], "relaxed_in": "r²SCAN", "starting_structure": "a calculated one from the Materials Project"}, "values": {"r²SCAN_gap_without_the_coupling_eV": 4.96, "r²SCAN_gap_with_the_coupling_eV": 4.96, "valence_top_at": "zone-boundary point k = (0.5, 0.5, 0)", "conduction_bottom_at": "Γ", "valence_spin_splitting_meV": 0, "valence_spin_splitting_coefficient_α_eV_Å": 0, "conduction_spin_splitting_meV": 0, "conduction_spin_splitting_coefficient_α_eV_Å": 0}, "ground_state": {"method": "r²SCAN", "program": "dft", "energy_above_hull_meV_per_atom": 70, "magnetic_order": "none"}, "notes_on_the_results": {"notes": ["Without the coupling, neither edge is a threefold level that lies clear of the other bands, so no split-off energy is given.", "The remaining notes are on the crystal's structure and ground state.", "The crystal's relaxation moved far from the starting structure.", "Another structure of this formula, one from OQMD in space group Pccn too but with its atoms arranged differently, lies 69 meV per atom below the crystal."]}, "run_times": {"this_property": ["r²SCAN+SOC single point with band energies (56 atoms, 12 k-points, with a search for the band edges over many further k-points): 45 s on 16 vCPUs (AMD EPYC)."]}}